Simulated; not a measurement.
{"formula": "InAlN2", "space_group": "I-42d", "property": "quasiparticle band gap", "method": {"name": "G₀W₀ from r²SCAN, without phonons or spin–orbit coupling, but for the values that name the coupling", "program": "dft", "known_error": "In our tests on 16 semiconductors with heavy atoms, none an oxide, G₀W₀ from r²SCAN missed the measured band gap by 0.2 eV on average without spin–orbit coupling, and by 0.13 with it."}, "notes": ["For the gap with spin–orbit coupling, each band edge is moved as the coupling moves it in r²SCAN.", "Excitons absorb light below this gap: by some tens of meV in a covalent semiconductor, by up to several tenths of an eV in an oxide, and by 1 to 4 eV where molecular ions or separate groups, such as NO₂⁻ or VO₄³⁻, hold them.", "The DFT code gives the quasiparticle levels, and our own scripts extrapolate them in plane waves and k-points and interpolate them onto a denser mesh of k-points."], "structure": {"cell": {"a": 4.707, "c": 9.184}, "sites": [["In", "4a", 0, 0, 0], ["Al", "4b", 0, 0, 0.5], ["N", "8d", 0.2985, 0.25, 0.125]], "relaxed_in": "r²SCAN", "starting_structure": "a calculated one from the Alexandria database"}, "values": {"band_gap_eV": 2.82, "gap_type": "direct", "valence_top_at": "Γ", "conduction_bottom_at": "Γ", "least_direct_gap_eV": 2.82, "numerical_error_eV": 0.07, "quasiparticle_weight_at_valence_top": 0.77, "quasiparticle_weight_at_conduction_bottom": 0.81, "gap_between_the_same_states_in_r²SCAN_eV": 1.81, "gap_between_the_same_states_with_bare_exchange_eV": 8.9, "band_gap_with_spin_orbit_eV": 2.82, "least_direct_gap_with_spin_orbit_eV": 2.82}, "measured": ["Measured on Al0.5In0.5N (alloy, wurtzite, P63mc): optical gap 2.56 eV (film, sputtered on sapphire, degenerate n-type 10^20-10^21 cm-3, Burstein-Moss shifted)."], "ground_state": {"method": "r²SCAN", "program": "dft", "energy_above_hull_meV_per_atom": 35, "band_gap_eV": 1.81, "magnetic_order": "none"}, "notes_on_the_results": {"notes": ["On 64 k-points, with the screening and the empty bands cut off at 100 eV, G₀W₀'s gap is an unconverged 2.55 eV. Extrapolating the mesh, from 27 and 64 points, changes that by +0.04 eV. Extrapolating the basis, by runs with harder PAW files and cutoffs of up to 260 eV on a coarser mesh, and by a remainder that is fitted to higher cutoffs in small cells, changes it by +0.22 eV. The numerical error is about ±0.07 eV, mostly from the basis.", "Spin–orbit coupling changes r²SCAN's gap by under 0.02 eV.", "The remaining notes are on the crystal's structure and ground state.", "Another structure of this formula, one from the Materials Project in space group Pna2_1, lies 22 meV per atom below the crystal."]}, "run_times": {"this_property": ["G₀W₀@r²SCAN quasiparticle energies with their ground state, 6 runs (8 atoms): from 11 s (3×3×3 k-mesh, 257 bands, 100 eV screening cutoff) to 1.9 min (16 k-points, 1,011 bands, 260 eV screening cutoff) on 4 vCPUs (AMD EPYC), summing to 3.4 min.", "r²SCAN single point with band energies (8 atoms, 5×5×5 k-mesh, bands at 13 k-points): 7 s on 4 vCPUs (AMD EPYC).", "r²SCAN+SOC single point with band energies (8 atoms, 5×5×5 k-mesh, with a search for the band edges over many further k-points): 10 s on 16 vCPUs (AMD EPYC).", "Together these used 17 vCPU-minutes."]}}